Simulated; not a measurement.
{"formula": "Hf3Fe8Al", "space_group": "R3m", "property": "orbital make-up of the electronic states", "method": {"name": "r²SCAN, with Löwdin's projections of the states", "program": "our DFT code", "known_error": "In our tests on 61 crystals, our DFT code and VASP agreed within 0.05 eV on a centre and 1 point on a share nine times in ten, but another choice of orbitals often changes a share by 10 to 60% of itself, and typically moves a centre by 0.1 eV, or by 0.3 for an early metal's d and 0.7 for a metal's p."}, "notes": ["Our DFT code projects the states on free atoms' orbitals, made orthogonal by Löwdin's method, and our own script averages over energy, so counts and shares are approximate.", "A shell's centre is the mean energy of the middle 80% of its filled states, over all its element's atoms, and its marks are the means around their 10% and 90% points. Its count includes its share of the bonds, so a formally empty shell has one too.", "Energies are from the Fermi level, and states are counted down to −12 eV, or −17 for Hf 5d and Al 3p. A shell may have gaps between its marks, so its centre is a mean and needn't be a level. Weight in a distant band can pull a mark far out, and the centre too.", "Densities of states are of both spins, and are converged to about 5%, except beside narrow peaks and in dips. Those at the Fermi level are averaged over about 0.1 eV, so beside a steep edge they take in its tail.", "The rest of the states lies in shells that aren't named, such as most elements' outer s, or in no orbital, as between the atoms. Most metals' empty p shells aren't projected on, so their neighbours' counts and shares take in part of that weight.", "These states are calculated without spin–orbit coupling, which would split Hf 5d.", "The remaining notes are on the crystal's structure and ground state.", "r²SCAN puts the magnetic metals Cr, Fe and Co too low in energy beside many of their compounds, so one that has been made can seem unstable, most of all where that element is among its competing phases.", "r²SCAN can give a metal moments that are too large, or that the real one lacks, and can choose the wrong order."], "values": {"filled_shells": {"Hf 5d": {"electrons_per_atom": 3.2, "centre_eV": -2.37, "lower_mark_eV": -4.7, "upper_mark_eV": -0.6}, "Fe 3d": {"electrons_per_atom": 6.8, "centre_eV": -2.35, "lower_mark_eV": -4.2, "upper_mark_eV": -0.8}, "Al 3p": {"electrons_per_atom": 2.5, "centre_eV": -3.38, "lower_mark_eV": -5.9, "upper_mark_eV": -0.9}}, "states_at_the_fermi_level_per_eV_per_atom": 0.41, "mean_states_per_eV_per_atom_in_ranges_from_the_fermi_level": {"−1.5 to 0 eV": 1.26, "−0.3 to 0 eV": 0.66, "0 to 0.3 eV": 0.47, "0 to 1.5 eV": 0.7}, "shares_at_the_fermi_level_percent": {"Fe 3d": 54, "Hf 5d": 20, "Al 3p": 5, "the rest": 20}, "states_at_the_fermi_level_per_eV_per_atom_of_its_element": {"Hf 5d": 0.32, "Fe 3d": 0.33, "Al 3p": 0.27}}, "structure": {"cell": {"a": 4.914, "c": 24.053}, "sites": [["Hf", "3a", 0, 0, 0], ["Hf", "3a", 0, 0, 0.1271], ["Hf", "3a", 0, 0, 0.5055], ["Fe", "3a", 0, 0, 0.3143], ["Fe", "3a", 0, 0, 0.8147], ["Fe", "9b", 0.167, 0.833, 0.3974], ["Fe", "9b", 0.1674, 0.8326, 0.8988], ["Al", "3a", 0, 0, 0.6287]], "relaxed_in": "r²SCAN", "starting_structure": "a calculated one, made by putting other elements into a structure from the Materials Project or the Crystallography Open Database and relaxing it with the learned potential PET-OMat"}, "ground_state": {"method": "r²SCAN", "program": "our DFT code", "energy_above_hull_meV_per_atom": 18, "magnetic_order": "ferrimagnetic"}, "notes_on_the_results": {"notes": ["Within 1.5 eV of the Fermi level the density of states, per eV and atom and averaged over about 0.1 eV, is highest (2.08) at −1.25 eV. It stays above half of that from −1.73 to −0.73 eV, which reaches beyond those 1.5 eV. Within 1.5 eV of the Fermi level it is lowest (0.40) at +0.45 eV."]}, "run_times": {"this_property": ["Our DFT code, r²SCAN single point with density of states (12 atoms, 9×9×9 k-mesh, 16×16×16 k-mesh for the density of states, spin-polarised): 4.7 min on 16 vCPUs (AMD EPYC)."]}}